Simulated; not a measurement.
{"formula": "BaCa2MnSe4", "space_group": "Cmcm", "property": "electronic permittivity and Born charges", "method": {"name": "HSE06 perturbation theory, with the ions held, on the structure from r²SCAN+rVV10, in its magnetic order and averaged over that order's domains", "program": "dft", "known_error": "In our tests of HSE06 on 15 magnetic insulators, beside four in which it gave no value or didn't finish, the electronic permittivity was typically 6% from the measured one, and no crystal's mean error was much over 10%, except in two compounds of Eu, whose values were 20 and 51% too high."}, "notes": ["The indices and the reflectance, at normal incidence, hold well below the gap and above the vibrations, and the polarisability is by Clausius and Mossotti's relation. A single permittivity is a mean over directions, and the single index and the reflectance follow from the mean electronic permittivity. The principal indices are listed lowest first, and the birefringence is their spread.", "Tensors have x along a and y in the plane of a and b, and a Born tensor is that of the atom at its site's listed position, with a row for each direction of the field. An element's sites are numbered in the structure's order.", "The remaining notes are on the crystal's structure and ground state.", "Without a U, the gap in r²SCAN+rVV10 of a compound with moments on an open d shell can be several times too narrow.", "r²SCAN+rVV10 can choose the wrong magnetic order, or give one to a crystal that really has none."], "caution": "Some of these results are doubtful; see the notes after them.", "structure": {"cell": {"a": 4.242, "b": 14.259, "c": 14.486}, "sites": [["Ba", "4c", 0, 0.1165, 0.25], ["Ca", "8f", 0, 0.3713, 0.0515], ["Mn", "4c", 0, 0.8446, 0.25], ["Se", "4a", 0, 0, 0], ["Se", "4c", 0, 0.4402, 0.25], ["Se", "8f", 0, 0.2643, 0.6176]], "relaxed_in": "r²SCAN+rVV10", "starting_structure": "a calculated one from the Alexandria database"}, "values": {"electronic_permittivity": 5.22, "refractive_index": 2.28, "principal_refractive_indices": [2.274, 2.282, 2.299], "birefringence": 0.025, "reflectance_below_the_gap": 0.153, "electronic_polarisability_Å3_per_formula_unit": 30.6, "electronic_permittivity_tensor": [[5.28, 0, 0], [0, 5.17, 0], [0, 0, 5.21]], "born_charges_e": [{"site": "Ba", "mean": 2.69, "tensor": [[2.68, 0, 0], [0, 3.03, 0], [0, 0, 2.38]]}, {"site": "Ca", "mean": 2.32, "tensor": [[2.39, 0, 0], [0, 2.21, -0.02], [0, -0.08, 2.35]]}, {"site": "Mn", "mean": 1.76, "tensor": [[1.9, 0, 0], [0, 1.57, 0], [0, 0, 1.8]]}, {"site": "Se1", "mean": -2.42, "tensor": [[-2.66, 0, 0], [0, -2.5, 0.36], [0, 0.3, -2.11]]}, {"site": "Se2", "mean": -2.2, "tensor": [[-2.76, 0, 0], [0, -2.09, 0], [0, 0, -1.75]]}, {"site": "Se3", "mean": -2.23, "tensor": [[-1.96, 0, 0], [0, -2.21, 0.22], [0, 0.21, -2.51]]}]}, "ground_state": {"method": "r²SCAN+rVV10", "program": "dft", "energy_above_hull_meV_per_atom": 34, "magnetic_order": "antiferromagnetic"}, "notes_on_the_results": {"notes": ["Those differ slightly, which adds to the error of any difference between the runs, and can by itself fail a check.", "The field's k-mesh was a little too coarse. So HSE06's response is corrected by half of the change that PBEsol+U shows from that mesh to a converged one, since HSE06's electronic permittivity changed by about that share in our tests. Uncorrected, the mean electronic permittivity is 5.12.", "The structure's stability wasn't tested in HSE06. In r²SCAN+rVV10 a vibration at Γ is imaginary, at 29i cm⁻¹."]}, "run_times": {"this_property": ["HSE06 single point (32 atoms, 6 k-points, spin-polarised): 82 s on 16 vCPUs (AMD EPYC).", "HSE06 DFPT permittivity and Born charges with their ground state (32 atoms, 6 k-points, spin-polarised): 80 min on 32 vCPUs (Intel Xeon).", "PBEsol+U single point (32 atoms, 12 k-points, spin-polarised): 72 s on 4 vCPUs (Intel Xeon).", "PBEsol+U single point (32 atoms, 48 k-points, spin-polarised): 16 s on 16 vCPUs (AMD EPYC).", "PBEsol+U single point with band energies, 3 runs (32 atoms, 48 k-points, spin-polarised): from 31 s (bands at 20 k-points) to 53 s (bands at 49 k-points) on 16 vCPUs (AMD EPYC), summing to 2.1 min.", "PBEsol+U DFPT permittivity and Born charges with their ground state (32 atoms, 6 k-points, spin-polarised): 6.0 min on 16 vCPUs (AMD EPYC).", "PBEsol+U DFPT permittivity and Born charges with their ground state (32 atoms, 18 k-points, further k-points of its own for the field's response, spin-polarised): 3.0 min on 16 vCPUs (AMD EPYC).", "Together these used 46 vCPU-hours."]}}